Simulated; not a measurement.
{"formula": "KVOF3", "space_group": "C2/m", "property": "magnetic ground state among collinear orders", "method": {"name": "r²SCAN+U (U = 1 eV on V)", "program": "dft", "known_error": "On oxides and halides with a U in our tests, it told rightly whether a magnet has a net moment or is an antiferromagnet in 158 of 184, missed measured ordered moments by 0.3 μB on average, and gave an order to 10 of 11 that really have none. Its competing phases and elements may have used one too. Put on one zero, their energies agreed within 0.13 meV per atom in nine of ten, but about one magnetic run in fifty ended in another state."}, "notes": ["The moments are spins alone, and a site's is that within a sphere whose radius is about 0.4 of its atom's shortest bond.", "In our tests on five chlorides and bromides, the gap in r²SCAN with a U was up to 1.5 eV too narrow. We have tested no fluoride, whose gap may be several eV too narrow.", "A U can give moments to a compound with one d electron that really has none, as it does the metal SrVO₃, and VO₂, whose ions really pair."], "caution": "Some of these results are doubtful; see the notes after them.", "structure": {"cell": {"a": 13.553, "b": 7.533, "c": 7.187, "beta": 104.49}, "sites": [["K", "4i", 0.11, 0, 0.2639], ["K", "4i", 0.3538, 0, 0.6419], ["V", "8j", 0.1446, 0.254, 0.817], ["O", "8j", 0.0248, 0.2882, 0.7767], ["F", "4i", 0.1401, 0, 0.8805], ["F", "4i", 0.3126, 0, 0.2283], ["F", "8j", 0.1671, 0.1977, 0.5777], ["F", "8j", 0.1895, 0.287, 0.095]], "relaxed_in": "r²SCAN+U (U = 1 eV on V)", "starting_structure": "a calculated one from the Materials Project"}, "values": {"magnetic_order": "antiferromagnetic", "kind_of_order_is_decided_in_this_method": true, "net_moment_μB_per_formula_unit": 0.0, "site_moments_μB": {"V": [0.73, -0.73], "O": [0.12, -0.12]}, "list_of_orders": [{"order": "the ground state's order (spins opposed in none of the V–V pairs at 3.37 Å, all at 3.71 Å, all at 3.83 Å, all at 5.21 Å and all at 5.24 Å)", "energy_meV_per_magnetic_atom": -1.3}, {"order": "spins opposed in none of the V–V pairs at 3.37 Å, all at 3.71 Å, all at 3.83 Å, all at 5.21 Å and none at 5.24 Å", "energy_meV_per_magnetic_atom": -1.3}, {"order": "spins opposed in none of the V–V pairs at 3.37 Å, all at 3.71 Å, all at 3.83 Å, none at 5.21 Å and all at 5.24 Å", "energy_meV_per_magnetic_atom": -1.3}, {"order": "spins opposed in none of the V–V pairs at 3.37 Å, all at 3.71 Å, all at 3.83 Å, none at 5.21 Å and none at 5.24 Å", "energy_meV_per_magnetic_atom": -1.3}, {"order": "parallel spins", "energy_meV_per_magnetic_atom": 0}]}, "ground_state": {"method": "r²SCAN+U", "program": "dft", "energy_above_hull_meV_per_atom": 0}, "notes_on_the_results": {"notes": ["By their coarse meshes of k-points, the list's energies can be several meV off.", "Spins are parallel out to 3.37 Å, and opposed in all of the V–V pairs at 3.71 Å and in all at 3.83 Å. The spins form alternating (112) layers, 1.5 Å apart. The pairs that F bridges at over 140° are V–F–V at 3.83 Å (152°), all opposed.", "This is the lowest state found from 18 collinear starts. The list's distances and energies, per V, are from rougher runs with fewer k-points, on the structure relaxed from parallel spins. With the full k-points, and relaxed only where that promised a gain, this state lies 1.3 meV per V below parallel spins. Relaxing this order promised next to no gain, so its structure is the one to which the parallel start relaxed. The list leaves out further states, from −0.9 up.", "The electrons with a U may settle in several states, and this is the lowest that a search found in this cell."]}}